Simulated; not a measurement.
{"formula": "KIr4O8", "space_group": "I4/m", "property": "magnetic moments under pressure", "method": {"name": "r²SCAN, from cells of slightly less and more volume with the shape and atoms relaxed, at 0 K", "program": "dft", "known_error": "In our tests of r²SCAN on three strongly magnetic metals, the net moment's fall with pressure was within 12% of the measured one in two of them, but three times too small in YFe₂, and in 29 crystals whose d ln m/d ln V was 1 or more, another meta-GGA found no magnetic order in half, and typically differed by a factor of two in the rest."}, "notes": ["The values leave out spin–orbit coupling.", "The remaining notes are on the crystal's structure and ground state.", "Without a U, r²SCAN can turn an insulating oxide or halide with moments into a metal.", "The magnetic orders were compared without spin–orbit coupling, which is strong on Ir, and can change which is lowest.", "r²SCAN can give a metal moments that are too large, or that the real one lacks, and can choose the wrong order."], "caution": "The crystal's structure or ground state is in some doubt; see the notes after the results.", "structure": {"cell": {"a": 9.981, "c": 3.183}, "sites": [["K", "2a", 0, 0, 0], ["Ir", "8h", 0.1473, 0.3321, 0], ["O", "8h", 0.0481, 0.657, 0], ["O", "8h", 0.299, 0.6508, 0]], "relaxed_in": "r²SCAN", "starting_structure": "a measured one from the Crystallography Open Database"}, "values": {"log_moment_slope_with_log_volume": 0.02, "hydrostatic_bulk_modulus_GPa": 142}, "ground_state": {"method": "r²SCAN", "program": "dft", "energy_above_hull_meV_per_atom": 15, "magnetic_order": "ferromagnetic", "kind_of_order_is_decided_in_this_method": false}, "notes_on_the_results": {"notes": ["With 2% less and more volume (steps of 0.02 in ln V), and the shape and atoms relaxed, in the same magnetic order, the pressure changes by +2.91 and −2.77 GPa, which is a bulk modulus of 142 GPa. Each 1% of volume changes a by 0.43% and c by 0.13%.", "The integral of the spin density's size, which is 0.24 μB per atom, changes by −0.17% when squeezed and by −0.08% when stretched, so d ln m/d ln V is 0.02. The net moment changes by −0.001 and −0.007 μB per formula unit.", "The remaining notes are on the crystal's structure and ground state.", "The magnetic order is undecided, since the lowest states are too close to rank with confidence.", "Spin–orbit coupling takes the ground state's largest spin moment from 0.34 to 0.17 μB."]}, "run_times": {"this_property": ["r²SCAN relaxation in a fixed cell, 5 runs (13 atoms, 625 k-points, spin-polarised): from 18 s (1 step) to 35 s (5 steps) on 16 vCPUs (AMD EPYC), summing to 2.2 min."]}}